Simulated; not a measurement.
{"formula": "Mg5Au4Zn4", "space_group": "I4/m", "property": "electric field gradients and quadrupole couplings", "method": {"name": "r²SCAN", "program": "dft", "known_error": "These runs use's own PAW data, which differ from the ground state's."}, "notes": ["The gradients are for atoms at rest. Vzz is the tensor's principal value of largest size. A coupling is the size of eQVzz/h, for the isotope's tabulated quadrupole moment Q (Stone, IAEA, INDC(NDS)-0833, 2021). A site's number counts its element's sites in the structure's order.", "Spin–orbit coupling is left out, which can move the gradients at and beside Au. In our tests it moved some heavy elements' by next to nothing, and Bi's in Bi₂Se₃ by over half."], "caution": "Some of these results are doubtful; see the notes after them.", "structure": {"cell": {"a": 10.853, "c": 3.939}, "sites": [["Mg", "2a", 0, 0, 0], ["Mg", "8h", 0.2936, 0.3679, 0], ["Au", "8h", 0.0595, 0.2399, 0], ["Zn", "8h", 0.1021, 0.5736, 0]], "relaxed_in": "r²SCAN", "starting_structure": "a calculated one from the Alexandria database"}, "values": {"sites": {"Mg1": {"Vzz_1e21_V_per_m2": 3.34, "asymmetry": 0.0, "isotope": "25Mg", "quadrupole_coupling_size_MHz": 16.1, "highest_NQR_line_MHz": 4.82}, "Mg2": {"Vzz_1e21_V_per_m2": 0.68, "asymmetry": 0.28, "isotope": "25Mg", "quadrupole_coupling_size_MHz": 3.28, "highest_NQR_line_MHz": 0.968}, "Au": {"Vzz_1e21_V_per_m2": 10.4, "asymmetry": 0.42, "Vzz_axis": "at right angles to c (towards a neighbouring Mg)", "isotope": "197Au", "quadrupole_coupling_size_MHz": 137, "highest_NQR_line_MHz": 70.6}, "Zn": {"Vzz_1e21_V_per_m2": 3.98, "asymmetry": 0.5, "isotope": "67Zn", "quadrupole_coupling_size_MHz": 11.7, "highest_NQR_line_MHz": 3.37}}}, "ground_state": {"method": "r²SCAN", "program": "dft", "energy_above_hull_meV_per_atom": 31, "magnetic_order": "none"}, "notes_on_the_results": {"notes": ["By Löwdin's projections in the DFT code, Au's d orbitals hold 9.82 electrons, and dxy + dx²−y² − (dxz + dyz)/2 − dz² is −0.01, with z along the axis of Vzz. These counts move charge from anions to cations, so they compare only between sites with like neighbours, and to about 0.03 electron. A positive imbalance makes Vzz more positive, but uneven p orbitals, which aren't counted, often outweigh it.", "The gradient at Au is less sure than the known error says. Those of linear gold(I) were 11 to 38% too small, and those of square-planar gold(III) up to 1.9 mm/s off, most of all where the measured one is near zero.", "At Mg1, Mg2 and Zn, a coarser mesh of k-points may change the gradient by up to a quarter, or by 0.04 × 10²¹ V/m² where it is small."]}, "run_times": {"this_property": ["r²SCAN single point with electric field gradients (13 atoms, 1,029 k-points): 86 s on 4 vCPUs (Intel Xeon).", "r²SCAN single point with electric field gradients on a coarser k-mesh as a check (13 atoms, 375 k-points): 52 s on 4 vCPUs (Intel Xeon).", "r²SCAN single point (13 atoms, 375 k-points): 12 s on 16 vCPUs (AMD EPYC).", "Together these used 12 vCPU-minutes."]}}